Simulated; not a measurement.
{"formula": "CsAuSnSe3", "space_group": "C2/m", "property": "Mössbauer parameters", "of": {"nucleus": "197Au"}, "method": {"name": "r²SCAN+rVV10", "program": "dft", "known_error": "Those of linear gold(I) were 11 to 38% too small, and those of square-planar gold(III) up to 1.9 mm/s off, most of all where the measured one is near zero."}, "notes": ["Spin–orbit coupling is left out, which can move the gradients at and beside Au and Sn. In our tests it moved some heavy elements' by next to nothing, and Bi's in Bi₂Se₃ by over half.", "The line was fitted to shifts from −1.47 to +2.45 mm/s, so one outside that range may be further off.", "The remaining notes are on the crystal's structure and ground state.", "The gap in r²SCAN+rVV10 is typically 20 to 30% too narrow, by our tests."], "values": {"sites": {"Au": {"isomer_shift_mm_per_s": null, "quadrupole_splitting_mm_per_s": -5.49, "Vzz_1e21_V_per_m2": -51.8, "asymmetry": 0.07, "Vzz_axis": "towards a neighbouring Se"}}}, "structure": {"cell": {"a": 14.27, "b": 7.828, "c": 7.651, "beta": 111.13}, "sites": [["Cs", "4i", 0.1538, 0, 0.7642], ["Au", "4g", 0, 0.2109, 0], ["Sn", "4i", 0.4199, 0, 0.623], ["Se", "4i", 0.3866, 0, 0.2665], ["Se", "8j", 0.1419, 0.2215, 0.2926]], "relaxed_in": "r²SCAN+rVV10", "starting_structure": "a calculated one from the Alexandria database"}, "ground_state": {"method": "r²SCAN+rVV10", "program": "dft", "energy_above_hull_meV_per_atom": 18, "magnetic_order": "none"}, "notes_on_the_results": {"notes": ["The parameters are for atoms at rest. Velocities are for the γ ray of 77.3 keV. The splitting has the sign of eQVzz, for the ground level's tabulated quadrupole moment Q of +547 mb (Stone, IAEA, INDC(NDS)-0833, 2021).", "At Au the isomer shift comes out as +2.83 mm/s.", "By Löwdin's projections in the DFT code, Au's d orbitals hold 9.69 electrons, and dxy + dx²−y² − (dxz + dyz)/2 − dz² is +0.21, with z along the axis of Vzz. These counts move charge from anions to cations, so they compare only between sites with like neighbours, and to about 0.03 electron. A positive imbalance makes Vzz more positive, but uneven p orbitals, which aren't counted, often outweigh it.", "The isomer shift is against a source in Pt, from the density at the nucleus by a straight line that is fitted to the measured shifts of 12 sites. It misses those by nearly a fifth of their range, so the shift isn't given as a value."]}, "run_times": {"this_property": ["r²SCAN+rVV10 single point with electric field gradients (12 atoms, 100 k-points): 35 s on 4 vCPUs (Intel Xeon).", "r²SCAN+rVV10 single point (12 atoms, 100 k-points): 12 s on 16 vCPUs (AMD EPYC).", "Together these used 5.5 vCPU-minutes."]}}